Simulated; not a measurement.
{"formula": "SrNb2V2O11", "space_group": "Cm", "property": "Raman spectrum", "method": {"name": "harmonic modes at Γ, from force constants, Born charges and Raman tensors by perturbation theory in r²SCAN, with Placzek's formula for a powder's areas at 532 nm and 300 K, off resonance", "program": "The DFT code, with our own scripts for the modes, their symmetries and their areas", "known_error": "In our tests on 40 insulators, half of 110 measured Raman lines were met within 1.4%, and nine in ten within 7%; none of those crystals had an imaginary mode at Γ."}, "notes": ["Strongest means of largest area. Widths aren't calculated, and a narrow line may stand taller.", "A mode whose frequency is imaginary or zero has no Raman strength.", "Only a few kinds of bond are examined in naming a mode's motion, so it may also stretch others.", "Polar modes are given at their transverse frequencies, with only the Raman area that is scattered within about 15 cm⁻¹ of those. Their longitudinal and oblique waves scatter at other frequencies, and are left out of the lines, the total and the shares.", "A negative frequency is an imaginary one.", "The remaining notes are on the crystal's structure and ground state.", "In our tests on thirteen oxides of pentavalent V, the gap in r²SCAN was from 13% narrower than the measured one to 30% wider, and more often wider."], "caution": "Some of these results are doubtful; see the notes after them.", "structure": {"cell": {"a": 9.526, "b": 5.552, "c": 9.504, "beta": 109.22}, "sites": [["Sr", "2a", 0, 0, 0], ["Nb", "2a", 0.0863, 0, 0.3896], ["Nb", "2a", 0.8271, 0, 0.6116], ["V", "2a", 0.3659, 0, 0.185], ["V", "2a", 0.5735, 0, 0.8157], ["O", "2a", 0.2326, 0, 0.2714], ["O", "2a", 0.2718, 0, 1.0063], ["O", "2a", 0.5986, 0, -0.0057], ["O", "2a", 0.7466, 0, 0.7896], ["O", "2a", 0.9269, 0, 0.4687], ["O", "4b", 0.192, 0.2505, 0.5164], ["O", "4b", 0.4745, 0.2593, 0.2262], ["O", "4b", 0.4743, 0.2592, 0.7445]], "relaxed_in": "r²SCAN", "starting_structure": "a calculated one from the Open Quantum Materials Database"}, "values": {"lines_allowed_by_symmetry": 45, "strongest_line_cm-1": null, "strongest_line_percent_of_area": null, "strongest_line_efficiency_1e-9_per_cm_per_sr": null, "total_efficiency_1e-9_per_cm_per_sr": null, "lines": [{"frequency_cm-1": -41, "symmetry": "A″", "area_percent_of_strongest": null, "kinetic_energy_and_motion": "O 50%, Sr 42%"}, {"frequency_cm-1": 46, "symmetry": "A″", "area_percent_of_strongest": null, "kinetic_energy_and_motion": "O 87%"}, {"frequency_cm-1": 71, "symmetry": "A″", "area_percent_of_strongest": null, "kinetic_energy_and_motion": "O 56%, Nb 27%"}, {"frequency_cm-1": 74, "symmetry": "A′", "area_percent_of_strongest": null, "kinetic_energy_and_motion": "Nb 44%, O 28%, Sr 25%"}, {"frequency_cm-1": 85, "symmetry": "A′", "area_percent_of_strongest": null, "kinetic_energy_and_motion": "O 53%, Sr 18%, Nb 15%"}, {"frequency_cm-1": 120, "symmetry": "A′", "area_percent_of_strongest": null, "kinetic_energy_and_motion": "O 56%, V 20%, Sr 18%"}, {"frequency_cm-1": 123, "symmetry": "A″", "area_percent_of_strongest": null, "kinetic_energy_and_motion": "O 80%; turns VO₄ groups"}, {"frequency_cm-1": 125, "symmetry": "A″", "area_percent_of_strongest": null, "kinetic_energy_and_motion": "O 79%, V 16%"}, {"frequency_cm-1": 142, "symmetry": "A″", "area_percent_of_strongest": null, "kinetic_energy_and_motion": "O 73%"}, {"frequency_cm-1": 148, "symmetry": "A″", "area_percent_of_strongest": null, "kinetic_energy_and_motion": "O 86%"}, {"frequency_cm-1": 149, "symmetry": "A′", "area_percent_of_strongest": null, "kinetic_energy_and_motion": "O 41%, Sr 36%"}, {"frequency_cm-1": 160, "symmetry": "A′", "area_percent_of_strongest": null, "kinetic_energy_and_motion": "Sr 56%, O 27%, V 16%"}, {"frequency_cm-1": 175, "symmetry": "A″", "area_percent_of_strongest": null, "kinetic_energy_and_motion": "O 89%"}, {"frequency_cm-1": 192, "symmetry": "A′", "area_percent_of_strongest": null, "kinetic_energy_and_motion": "O 89%; turns VO₄ groups"}, {"frequency_cm-1": 203, "symmetry": "A″", "area_percent_of_strongest": null, "kinetic_energy_and_motion": "O 94%; turns VO₄ groups"}, {"frequency_cm-1": 217, "symmetry": "A′", "area_percent_of_strongest": null, "kinetic_energy_and_motion": "O 74%"}, {"frequency_cm-1": 224, "symmetry": "A′", "area_percent_of_strongest": null, "kinetic_energy_and_motion": "O 53%, V 43%; shifts VO₄ groups"}, {"frequency_cm-1": 246, "symmetry": "A′", "area_percent_of_strongest": null, "kinetic_energy_and_motion": "O 49%, Nb 30%, V 20%"}, {"frequency_cm-1": 257, "symmetry": "A″", "area_percent_of_strongest": null, "kinetic_energy_and_motion": "O 79%, Nb 17%"}, {"frequency_cm-1": 263, "symmetry": "A′", "area_percent_of_strongest": null, "kinetic_energy_and_motion": "O 53%, Nb 33%"}, {"frequency_cm-1": 300, "symmetry": "A′", "area_percent_of_strongest": null, "kinetic_energy_and_motion": "O 51%, Nb 43%"}, {"frequency_cm-1": 324, "symmetry": "A″", "area_percent_of_strongest": null, "kinetic_energy_and_motion": "Nb 62%, O 37%"}, {"frequency_cm-1": 329, "symmetry": "A′", "area_percent_of_strongest": null, "kinetic_energy_and_motion": "Nb 49%, O 40%"}, {"frequency_cm-1": 346, "symmetry": "A′", "area_percent_of_strongest": null, "kinetic_energy_and_motion": "O 96%; bends VO₄ groups"}, {"frequency_cm-1": 346, "symmetry": "A″", "area_percent_of_strongest": null, "kinetic_energy_and_motion": "O 93%; bends VO₄ groups"}, {"frequency_cm-1": 364, "symmetry": "A′", "area_percent_of_strongest": null, "kinetic_energy_and_motion": "O 72%, Nb 21%"}, {"frequency_cm-1": 382, "symmetry": "A′", "area_percent_of_strongest": null, "kinetic_energy_and_motion": "O 89%; bends VO₄ groups"}, {"frequency_cm-1": 382, "symmetry": "A″", "area_percent_of_strongest": null, "kinetic_energy_and_motion": "O 91%"}, {"frequency_cm-1": 410, "symmetry": "A′", "area_percent_of_strongest": null, "kinetic_energy_and_motion": "O 77%, V 16%; bends VO₄ groups"}, {"frequency_cm-1": 412, "symmetry": "A″", "area_percent_of_strongest": null, "kinetic_energy_and_motion": "O 74%, V 25%; bends VO₄ groups"}, {"frequency_cm-1": 415, "symmetry": "A′", "area_percent_of_strongest": null, "kinetic_energy_and_motion": "O 79%, V 16%; bends VO₄ groups"}, {"frequency_cm-1": 422, "symmetry": "A″", "area_percent_of_strongest": null, "kinetic_energy_and_motion": "O 77%, V 22%; bends VO₄ groups"}, {"frequency_cm-1": 432, "symmetry": "A′", "area_percent_of_strongest": null, "kinetic_energy_and_motion": "O 84%, V 15%; bends VO₄ groups"}, {"frequency_cm-1": 455, "symmetry": "A′", "area_percent_of_strongest": null, "kinetic_energy_and_motion": "O 69%, Nb 31%"}, {"frequency_cm-1": 536, "symmetry": "A″", "area_percent_of_strongest": null, "kinetic_energy_and_motion": "O 96%; stretches Nb–O"}, {"frequency_cm-1": 547, "symmetry": "A′", "area_percent_of_strongest": null, "kinetic_energy_and_motion": "O 97%; stretches Nb–O"}, {"frequency_cm-1": 700, "symmetry": "A″", "area_percent_of_strongest": null, "kinetic_energy_and_motion": "O 63%, V 36%; stretches V–O antisymmetrically"}, {"frequency_cm-1": 703, "symmetry": "A′", "area_percent_of_strongest": null, "kinetic_energy_and_motion": "O 64%, V 34%; stretches V–O antisymmetrically"}, {"frequency_cm-1": 713, "symmetry": "A″", "area_percent_of_strongest": null, "kinetic_energy_and_motion": "O 64%, V 35%; stretches V–O antisymmetrically"}, {"frequency_cm-1": 716, "symmetry": "A′", "area_percent_of_strongest": null, "kinetic_energy_and_motion": "O 65%, V 33%; stretches V–O antisymmetrically"}, {"frequency_cm-1": 803, "symmetry": "A′", "area_percent_of_strongest": null, "kinetic_energy_and_motion": "O 86%; stretches V–O"}, {"frequency_cm-1": 939, "symmetry": "A′", "area_percent_of_strongest": null, "kinetic_energy_and_motion": "O 99%; stretches V–O symmetrically"}, {"frequency_cm-1": 962, "symmetry": "A′", "area_percent_of_strongest": null, "kinetic_energy_and_motion": "O 84%, V 15%; stretches V–O"}, {"frequency_cm-1": 971, "symmetry": "A′", "area_percent_of_strongest": null, "kinetic_energy_and_motion": "O 73%, V 27%; stretches V–O antisymmetrically"}, {"frequency_cm-1": 1011, "symmetry": "A′", "area_percent_of_strongest": null, "kinetic_energy_and_motion": "O 91%; stretches Nb–O"}], "optical_modes_by_where_symmetry_allows_them": {"Raman and infrared": "27A′ + 18A″"}, "mean_electronic_permittivity": 4.54}, "ground_state": {"method": "r²SCAN", "program": "dft", "energy_above_hull_meV_per_atom": 0, "magnetic_order": "none"}, "notes_on_the_results": {"notes": ["Its lines under 50 cm⁻¹ aren't counted among the strongest, in the shares or in the efficiencies. They lie close to the laser's own line, and their areas go nearly as the inverse square of an unsure frequency. As calculated, and in percent of the strongest line above 50 cm⁻¹, the area is 19 at 46 cm⁻¹.", "By the unsettled areas, the line of largest area above 50 cm⁻¹, at 224 cm⁻¹ and of symmetry A′, has an efficiency of 275 × 10⁻⁹ per cm and steradian, and 15% of the area of all the transverse lines above 50 cm⁻¹. Together, they have 1896 × 10⁻⁹ per cm and steradian.", "No strongest line or area counts as a value, since the structure is unstable as calculated.", "In the vibration at 224 cm⁻¹, with the largest move of an atom taken as 0.1 Å, the first-order changes of length include 0.00 to +0.04 Å for Nb–O (1.90 to 2.07 Å long, and changing most at 2.07) and −0.07 to +0.04 Å for Sr–O (2.57 to 2.94 Å long, and changing most at 2.58).", "For the three strongest lines above 50 cm⁻¹ by the unsettled areas, the sites with at least 15% of the kinetic energy are: V2 (25%) and V1 (18%) in the A′ line at 224 cm⁻¹; O7 (27%), O1 (23%), O8 (23%) and O4 (18%) in the A″ line at 346 cm⁻¹; O8 (59%) and V2 (32%) in the A″ line at 713 cm⁻¹. An element's sites are numbered in the structure's order.", "With a least direct gap of only 2.73 eV in r²SCAN, the Raman strengths are rough, and in our test a gap of 1.2 eV gave ZnO the wrong strongest line. They grow fast as a gap narrows, so any error in the gap shows in them, and a laser of 2.33 eV that is near the real gap, or above it, gives other strengths, by resonance.", "An imaginary frequency means that in r²SCAN the crystal would distort along that vibration. Moving the atoms along the vibration at 41i cm⁻¹ would lower the space group to P1.", "Its harmonic spectrum, by frozen waves, has a mode of 41i cm⁻¹ at Γ, so the crystal may distort at 0 K, and all of this is for the undistorted structure."]}, "run_times": {"this_property": ["r²SCAN DFPT Γ-point phonons, permittivity and Born charges with their ground state (16 atoms, 64 k-points, further k-points of its own for the field's response): 40 s on 16 vCPUs (AMD EPYC).", "r²SCAN DFPT Raman tensors and χ⁽²⁾ with their ground state (16 atoms, 48 k-points, further k-points of its own for the field's response): 1.8 min on 16 vCPUs (AMD EPYC).", "Together these used 40 vCPU-minutes."]}}